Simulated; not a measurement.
{"film": "amorphous In–Sn–Zn oxide (In:Sn:Zn = 1:1:1)", "defect": "one added H", "series": "Added H atoms in amorphous In–Sn–Zn oxide (In:Sn:Zn = 1:1:1), from site to site", "method": "Plane-wave PAW DFT in our DFT code, at the one k-point (¼, ¼, ¼) and at the film's own fixed lattice. r²SCAN found the structures, with the middle of a smooth cutoff at 330 eV in the searches and then at 540 eV. HSE06, DD-PBE0 and HISS are single points at those structures, at 510 eV. DD-PBE0 has 1/ε∞ = 0.256 of exact exchange, by the film's calculated ε∞, and HISS is a double range-separated hybrid. An even number of electrons was relaxed without spin, and then tested for a lower magnetic state in r²SCAN, but in the hybrids only at saddles with a narrow gap. \"HSE06, relaxed\" is no single point, but has each structure converged again in HSE06. At each charge DFT relaxed starting structures about the site, and for a full shell that stayed there a learned potential proposed more. The lowest form at the site was taken, which needn't be the lowest in the cell. Where hops were searched, it then settled, step by step, into any lower minimum that it reaches with its electrons kept, either over less than 0.2 eV or, if that minimum is no hop away, by a way no higher than its lowest hop. Values are for the settled form unless they say otherwise. H was searched throughout one sphere, of radius 3.5 Å about an O, so its forms lie at different places. At +1 it's a hydroxyl. At −1 it was searched as H⁻ on metal, and separately as a hydroxyl beside two electrons that metals trap within 4.2 Å of the H, and a level takes the lower of those in each method unless it says otherwise. That second search mostly began by drawing two metals together as the O between them made way, or by making room for a lone pair on any Sn, Sb or Ge. It had no learned potential, hops or settling, so how fast its form arises is unknown, and charge 0 wasn't started from it. A formation energy has the Fermi level at the conduction edge, counts O from ½O₂ and H from ½H₂ at rest, and has Kumagai and Oba's correction for a charge's images. A level (q/q′) is the Fermi level at which those charges tie. Levels are counted from the same method's conduction edge in the perfect cell, with its atoms at rest, so a negative one is in the gap and a positive one in the band. That edge is at Γ, from a 2×2×2 mesh. Electrons that spread over more than a quarter of the atoms are the band's, and give no value. Atoms' shares and charges, lengths and harmonic wavenumbers are r²SCAN's. A free energy adds the ideal gas and three modes for each atom that comes or goes, and no other change in the film's vibrations or edges. To see whether the glass itself had relaxed, each full shell's form was undone, with any missing O put back in the best of up to 25 holes. A form one hop away wasn't, and may include such a gain. It's the end of one of the lowest few hops, and others may end lower. A metal counts as bonded to O and to H within 2.65 and 2.45 Å for In, 2.6 and 2.35 Å for Sn and 2.5 and 2.25 Å for Zn. A bond to O is broken or made if it passes that by 0.15 Å on both sides. Coordinates are in Å from the O, the vacant site, the H or the middle of two H.", "film's_making": "The film is modelled by 6 cubic and periodic cells of 150 atoms, with no surface and no hydrogen of their own. They're fully oxidised (In at +3, Sn at +4, Zn at +2), so no cation dopes them, and they have no carriers. A learned potential cooled each from a melt, at 30 K/ps from 1,900 to 700 K, at no pressure. Its cations began mixed at random, and cells so small can't show whether they would separate. 1 more of this film's cells was dropped for beginning to crystallise. r²SCAN relaxed the cells to zero pressure, though a cube keeps a shear stress, mostly of 1 to 2 GPa, and aged them: it put a vacancy (neutral, and +2) or a proton at each O, or a hydride beside each metal atom, relaxed, undid that and relaxed again, and kept forms that were over 0.04 eV lower with no O–O or metal–metal bond. A wider search can still find lower ones. A sputtered or ALD film isn't made so, and its structure may differ.", "known_errors": "A random sample of defects was repeated, across some tens of amorphous oxides of In or Sn with various other cations. At the same structures, 34 r²SCAN levels differed in VASP by 0.03 eV, and 70 formation energies by 0.05 (root mean squares; 2 and 4% of the gap). From each method's conduction edge, 136 levels lay on average 0.53 eV higher in r²SCAN than in the RPA with G₀W₀'s edge, and 0.38 higher in HSE06 (20 and 14% of G₀W₀'s gap). DD-PBE0's and HISS's differed from the RPA's by 2 and 4% of it (root mean squares), though their gaps are 19 and 23% wider. None of those was a one-electron level, or that of a hydroxyl's own search. At 16 sites in ten oxides with other cations than In, Ga and Zn, about 50% more starts were added to r²SCAN's search for a hydroxyl at −1. Fourteen kept their energy within 0.05 eV. One came out 0.09 eV higher, and one 0.74 lower, which lowers its level by about a third of r²SCAN's gap. The following tests are of the same methods in amorphous In–Ga–Zn oxides. At 34 sites r²SCAN's search was repeated with twice the effort and another seed. Of their 60 forms, 49 kept their energy within 0.05 eV. Seven came out lower, by up to 0.4 eV (about 30% of r²SCAN's gap), and four higher, by up to 0.75. Forms in five compositions were relaxed again in cells eight times as large, in r²SCAN at the lower cutoff and with no new search. Some bare vacancies then gave their electrons to the band, and fell by 0.4 to 1.5 eV (30% of r²SCAN's gap or more), so the small cell can hold forms that a film wouldn't. They were all three neutral ones whose filled level lay within 0.3 eV of the conduction edge, three of 13 from there to 0.7, and seven of nine at +1 within 0.6, but none of 13 deeper forms. With electrons kept at the defect, 39 levels moved by 0.05 eV (root mean square; 4% of that gap), and 81 formation energies by 0.06, but 20 others, in which more than five atoms move over 0.5 Å, by 0.18 (15%). Those tests were made before the hydroxyl was searched at −1. With about twice the starts its energy stayed within 0.05 eV at 17 of 24 sites, fell at six, by up to 0.3 eV (about 25% of r²SCAN's gap), and rose at one, by 0.4. A site then also starts from the whole cell's other minima, which lowered about one in eight, by a median of 0.3 eV and up to 1.2. Others may be missed by as much. In cells eight times as large, 20 forms with two electrons trapped beside one H were relaxed again too. Five of the nine whose filled level lay over r²SCAN's conduction edge or within 0.3 eV of it gave them to the band, but none of 11 deeper ones. With their electrons kept, their levels moved by 0.05 eV (root mean square; 3% of r²SCAN's gap). With the hydroxyl, 13 r²SCAN levels differed in VASP by 0.02 eV (2% of the gap), and 11 lay on average 0.57 eV over the RPA's, HSE06's 0.36 over, DD-PBE0's 0.04 under and HISS's 0.06 over (19, 12, 1 and 2% of G₀W₀'s gap). The correction for images puts its whole charge at the H, which by a model of two point charges lowers its level by about 0.02 eV.", "lab_check": "Nothing that this method gives for defects in this film has been checked against measurements. Against six measured amorphous oxides with Sn or Mg, HSE06's gaps were on average 31% too narrow, and HISS's and DD-PBE0's 12 and 15% off (root mean squares). What follows is of the same method in oxides of In, Ga and Zn alone. We found no measured thermodynamic level or formation energy of this defect in an amorphous film, so those and their trends with composition are unchecked. r²SCAN and HSE06 make H a shallow donor in crystalline ZnO, In₂O₃ and β-Ga₂O₃, as H or muonium is observed to be, while DD-PBE0 and HISS put its (+1/−1) level 0.3 eV under β-Ga₂O₃'s conduction edge. In dense amorphous InGaZnO₄ each method makes the lowest H⁺ stabler than the lowest H⁻ up to the conduction edge, in all eight cells, and in HSE06 no neutral atom was stable at any of 58 sites, as measured carriers and muons imply. A hydroxyl beside two trapped electrons, which was searched after that check, is stabler than the cell's lowest H⁺ at the edge in one of them in DD-PBE0 and HISS, and in none in r²SCAN or HSE06. With no bar set, H⁻'s filled level there (at the 50 or so sites where it stood out from the valence band) was on average 27% shallower in HSE06 than a measured state that grows with H but may be OH's, and 3 to 6% deeper in HISS and DD-PBE0. Five of hydrogen's harmonic wavenumbers in crystalline ZnO and In₂O₃ were 5.3% from measured ones in r²SCAN (root mean square, with the stretches' anharmonicity taken out), which just misses our bar of 5%. HSE06's gap of amorphous InGaZnO₄ is 21% under measured ones, and DD-PBE0's and HISS's are 8 to 9% over.", "cell": {"atoms": "In20 Sn20 Zn20 O90", "side_Å": 12.4, "film's_density_g/cm³": 6.49}, "site": "cell 2, site 106, an O that was chosen at random, apart from its cell's others", "cell's_gap_eV": {"r²SCAN": 0.85, "HSE06": 1.93, "DD-PBE0": 2.68, "HISS": 2.82, "HSE06, relaxed": 2.02}, "calculated_static_permittivity_in_the_correction": 15.0, "charges": [{"charge": "+1", "starting_structures": "61, of which 15 went to another place or bonding", "hydrogen_is": "a hydroxyl", "hydrogen": [{"nearest_O_Å": 1.017, "next_O_Å": 1.56, "between_those_O_Å": 2.58, "nearest_O's_metals": "Zn at 1.99 Å (4 O), Sn at 2.08 Å (6 O), Zn at 2.28 Å (5 O)", "Bader_charge_e": 0.62}], "from_the_chosen_site_Å": 2.89, "film's_change": {"furthest_move": "Zn by 0.85 Å", "move_over_0.5_Å": "1 Zn and 1 O", "bonds_broken": "1 In–O and 1 Zn–O", "bonds_made": "1 In–O, 1 Sn–O and 1 Zn–O"}, "atoms_within_3.5_Å_xyz": "H 0.00 0.00 0.00; O 0.19 -0.52 -0.86; O -0.38 0.90 1.22; Zn -1.97 0.05 -1.29; Zn -0.20 2.49 0.06; Zn 1.33 0.61 -2.04; Sn 0.78 -2.40 -0.20; O 1.70 -1.37 1.37; Sn 1.23 0.46 2.33; O -1.55 1.98 -1.19; O -0.95 -2.50 0.99; O 1.26 2.41 -1.28; Zn -2.26 0.71 1.90; O 2.84 1.06 1.01; O -2.32 -1.88 -1.31; O -3.29 0.03 0.23", "H's_wavenumbers_cm⁻¹": [2695, 1280, 1111], "formation_energy_eV": {"r²SCAN": -1.08, "HSE06": -0.88, "DD-PBE0": -0.55, "HISS": -0.4, "HSE06, relaxed": -0.86}, "of_which_the_images'_correction_in_r²SCAN_eV": 0.1, "a_lower_form_one_hop_away": {"hop": "the proton moves to another O", "barrier_in_r²SCAN_eV": 0.57, "formation_energy_eV": {"r²SCAN": -1.16, "HSE06": -1.0, "DD-PBE0": -0.68, "HISS": -0.67, "HSE06, relaxed": -0.94}}, "to_add_for_a_free_energy_eV": {"for its H, against 0.05 bar of H₂": {"100 °C": 0.43}}}, {"charge": "0", "searched_without": "any start from the hydroxyl beside trapped electrons, which with one electron may be a form too, and the lowest", "starting_structures": "2, of which 2 gave electrons to the conduction band", "no_form": "r²SCAN found none here, and the hybrids weren't tried."}, {"charge": "−1", "searched_as": "H⁻ on metal", "starting_structures": "45, of which 20 gave electrons to the conduction band and 5 went to another place or bonding", "hydrogen_is": "H on metal", "hydrogen": [{"nearest_O_Å": 2.458, "its_metals": "Zn at 1.56 Å (3 O), Sn at 1.95 Å (6 O)", "Bader_charge_e": -0.42}], "from_the_chosen_site_Å": 2.66, "film's_change": {"furthest_move": "O by 1.81 Å", "move_over_0.5_Å": "6 O and 2 Zn", "bonds_broken": "5 Zn–O", "bonds_made": "1 Sn–O and 4 Zn–O"}, "atoms_within_3.5_Å_xyz": "H 0.00 0.00 0.00; Zn 0.00 1.44 0.59; Sn -0.92 -1.69 0.29; O -2.11 -0.74 -1.03; O -0.72 -1.06 2.25; Zn 0.84 -0.71 -2.36; O 0.19 -2.18 -1.45; O 2.37 -0.30 -1.21; O 1.27 -2.21 0.91; O 0.53 2.68 -0.89; O 1.75 1.79 1.52; Zn -3.06 0.73 -0.25; O 0.06 0.85 -3.12; O -1.06 2.74 1.56", "H's_wavenumbers_cm⁻¹": [1872, 852, 617], "highest_filled_Kohn–Sham_level_with_over_8%_on_H,_where_near_or_over_the_valence_edge_eV": {"r²SCAN": -0.71, "HSE06": -1.69, "DD-PBE0": -2.43, "HISS": -2.53, "HSE06, relaxed": -1.76}, "formation_energy_eV": {"r²SCAN": 2.22, "HSE06": 2.23, "DD-PBE0": 1.89, "HISS": 1.85, "HSE06, relaxed": 2.18}, "of_which_the_images'_correction_in_r²SCAN_eV": 0.07, "a_lower_form_one_hop_away": {"hop": "H moves among the metals", "barrier_in_r²SCAN_eV": 0.74, "formation_energy_eV": {"r²SCAN": 1.83, "HSE06": 1.72, "DD-PBE0": 1.39, "HISS": 1.33, "HSE06, relaxed": 1.67}}}, {"charge": "−1", "searched_as": "a hydroxyl beside two trapped electrons", "starting_structures": "135, of which 117 gave electrons to the conduction band and 8 went to another place or bonding", "hydrogen_is": "a hydroxyl", "hydrogen": [{"nearest_O_Å": 1.008, "next_O_Å": 1.57, "between_those_O_Å": 2.56, "nearest_O's_metals": "Zn at 2.03 Å (3 O), Sn at 2.10 Å (6 O), Zn at 2.18 Å (5 O)", "Bader_charge_e": 0.62}], "trapped_electrons": {"of_the_highest_filled_level": "Zn with 3 O has 18% (and gains 0.36 e), Sn with 4 O has 17% (and gains 0.69 e)", "closest_of_those_metals": "Zn–Sn at 2.62 Å, against 3.52 in the perfect film"}, "from_the_chosen_site_Å": 2.52, "film's_change": {"furthest_move": "O by 2.49 Å", "move_over_0.5_Å": "7 O, 4 Zn, 1 In and 1 Sn", "bonds_broken": "1 In–O, 2 Sn–O and 7 Zn–O", "bonds_made": "2 In–O, 2 Sn–O and 7 Zn–O"}, "atoms_within_3.5_Å_xyz": "H 0.00 0.00 0.00; O -0.90 0.21 0.39; O 1.17 -0.39 -0.98; Zn -0.58 2.20 0.15; Zn -0.24 -0.84 -2.32; Sn -1.82 -1.68 0.45; O 0.12 -2.31 1.11; O 0.53 1.89 1.83; O -0.93 -2.23 -1.31; Zn -0.89 0.66 2.52; Sn 1.82 -2.12 -0.20; O 2.61 -0.95 1.37; Zn 2.28 0.87 -1.95; O -1.02 0.74 -3.00; Sn 2.20 0.85 2.35; O -1.93 -1.19 2.48; O -3.30 -0.91 -0.57", "H's_wavenumbers_cm⁻¹": [2849, 1307, 963], "trapped_electrons'_Kohn–Sham_level_eV": {"r²SCAN": -0.45, "HSE06": -1.1, "DD-PBE0": -1.82, "HISS": -1.73, "HSE06, relaxed": -1.16}, "formation_energy_eV": {"r²SCAN": 1.48, "HSE06": 1.26, "DD-PBE0": 0.92, "HISS": 0.87, "HSE06, relaxed": 1.23}, "of_which_the_images'_correction_in_r²SCAN_eV": 0.04, "relaxed_at_+1,_in_r²SCAN_at_the_lower_cutoff": {"over_the_form_given_at_+1_eV": 1.59, "film's_furthest_atom_from_its_first_place_Å": 2.45}}], "level_(+1/−1)_from_the_conduction_edge_eV": {"r²SCAN": 1.28, "HSE06": 1.07, "DD-PBE0": 0.74, "HISS": 0.63, "HSE06, relaxed": 1.04}, "that_level_with_each_form_at_−1_eV": {"searched as H⁻ on metal": {"r²SCAN": 1.65, "HSE06": 1.56, "DD-PBE0": 1.22, "HISS": 1.13, "HSE06, relaxed": 1.52}, "searched as a hydroxyl beside two trapped electrons": {"r²SCAN": 1.28, "HSE06": 1.07, "DD-PBE0": 0.74, "HISS": 0.63, "HSE06, relaxed": 1.04}}, "that_level_with_the_lower_forms_one_hop_away_eV": {"r²SCAN": 1.32, "HSE06": 1.13, "DD-PBE0": 0.8, "HISS": 0.77, "HSE06, relaxed": 1.08}, "stable_charge_at_the_conduction_edge,_before_any_hop": {"r²SCAN": "+1", "HSE06": "+1", "DD-PBE0": "+1", "HISS": "+1", "HSE06, relaxed": "+1"}, "those_methods_agree_on_it": true, "repeats": [{"method": "Exact exchange with RPA correlation in our DFT code, on r²SCAN's orbitals, with a screening cutoff of 200 eV and at the same k-point and structures. The program warns of so coarse a mesh, but in one InGaZnO₄ cell a 2×2×2 one moved a level and two barriers by under 0.01 eV (about 1% of a barrier). The gap and the edge are G₀W₀'s, on r²SCAN, with a 2×2×2 mesh and a screening cutoff of 100 eV, and the images' correction is r²SCAN's.", "cell's_gap_eV": 2.31, "level_(+1/−1)_with_the_first_form_at_−1,_from_the_conduction_edge_eV": 1.2}], "notes": ["In the first form at −1, the film doesn't go back once the defect is undone, but in r²SCAN stays 0.10 eV over where it began.", "In the second form at −1, the film doesn't go back once the defect is undone, but in r²SCAN stays 1.39 eV over where it began."], "note_on_the_runs": "A run of rough relaxations has up to four, with the time of all and the steps of the longest.", "run_times": ["rough r²SCAN relaxations of a search, in our DFT code, 70 runs (150 to 151 atoms): 58 to 1,914 s each on 4 vCPUs (AMD EPYC, Intel Xeon).", "relaxations with a learned potential, and not DFT, 2 runs (151 atoms): 7 to 8 s each on one shared H100.", "r²SCAN relaxation and single point, in our DFT code, 7 runs (150 to 151 atoms): 163 to 467 s each on 8 vCPUs (AMD EPYC, Intel Xeon).", "single points in HSE06, DD-PBE0, HISS, with the search for lower states, in our DFT code, 2 runs (151 atoms): 657 to 1,718 s each on 16 vCPUs (AMD EPYC, Intel Xeon).", "HSE06 relaxation and single point, in our DFT code, 2 runs (151 atoms): 601 to 1,281 s each on 16 vCPUs (Intel Xeon).", "r²SCAN force constants by finite differences, in our DFT code, 3 runs (151 atoms): 174 to 463 s each on 8 vCPUs (AMD EPYC, Intel Xeon).", "single points in HSE06, DD-PBE0, HISS, with the search for lower states, in our DFT code, 2 runs (150 to 151 atoms): 39 to 42 s each on one H100.", "HSE06 relaxation and single point, in our DFT code, 2 runs (150 to 151 atoms): 23 to 36 s each on one H100.", "the molecule H₂ in each method, in our DFT code (2 atoms): 73 s on one H200.", "single point with r²SCAN, then GW, in our DFT code (150 atoms): 37 s on one H100.", "single point with r²SCAN, then the RPA, in our DFT code, 2 runs (151 atoms): 73 s each on one H100.", "single points in r²SCAN, HSE06, DD-PBE0, HISS, with the search for lower states, in our DFT code (150 atoms): 1,721 s on 32 vCPUs (AMD EPYC).", "single points in HSE06, with the search for lower states, in our DFT code (150 atoms): 830 s on 32 vCPUs (AMD EPYC)."]}